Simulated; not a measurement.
{"formula": "Pt2TeSe3", "space_group": "C2/m", "property": "band gap", "method": {"name": "HSE06, without phonons or spin–orbit coupling, but for the values that name the coupling", "program": "dft", "known_error": "In our tests on nine compounds of Pd, Pt or Ir without moments, none an oxide, fluoride or chloride, HSE06 missed the measured gap by 0.3 eV on average, either way."}, "notes": ["HSE06's band edges were sought on its k-mesh, at points where the ground state's bands lie at or near their edges, and where its own levels pointed to a narrower gap. So a place that symmetry doesn't fix is usually taken from those bands, and is only rough.", "The change that spin–orbit coupling makes to the gap is from HSE06 made self-consistent with it.", "Coordinates of k are in the reciprocal axes of the conventional cell."], "structure": {"cell": {"a": 15.853, "b": 3.764, "c": 13, "beta": 131.43}, "sites": [["Pt", "4i", 0.2456, 0, 0.1201], ["Pt", "4i", 0.253, 0, 0.6249], ["Te", "4i", 0.1233, 0, 0.1916], ["Se", "4i", 0.1472, 0, 0.7079], ["Se", "4i", 0.362, 0, 0.5468], ["Se", "4i", 0.3615, 0, 0.0506]], "relaxed_in": "r²SCAN+rVV10", "starting_structure": "a calculated one from the Alexandria database"}, "values": {"band_gap_eV": 0.37, "gap_type": "indirect", "valence_top_at": "near k = (0.22, 0.04, −0.33)", "conduction_bottom_at": "near k = (0.97, 0.27, −0.51)", "least_direct_gap_eV": 1.11, "least_direct_gap_at": "near k = (0.19, 0.01, 0.34)", "band_gap_with_spin_orbit_eV": 0.31, "least_direct_gap_with_spin_orbit_eV": 1.09}, "ground_state": {"method": "r²SCAN+rVV10", "program": "dft", "energy_above_hull_meV_per_atom": 34, "band_gap_eV": 0.11, "band_gap_with_spin_orbit_eV": 0.05, "magnetic_order": "none"}, "run_times": {"this_property": ["HSE06 single point with band energies, 2 runs (12 atoms): 33 s (24 k-points, bands at 3 k-points) and 48 s (54 k-points, bands at 9 k-points) on 16 vCPUs (AMD EPYC).", "HSE06 single point (12 atoms, 54 k-points): 3.3 min on 16 vCPUs (AMD EPYC).", "HSE06+SOC single point with band energies (12 atoms, 24 k-points, bands at 3 k-points): 3.5 min on 32 vCPUs (AMD EPYC).", "Together these used 3.1 vCPU-hours."]}}